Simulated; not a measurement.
{"title": "HF splitting its H–F bond, from starts over Ti and NH, on bare TiN(100) (after 1 HF)", "sort": "an anion's further protonation", "process": "chemical etching, by neutral molecules or atoms in a vacuum, with no ions, light or solvent", "equation": "*NH + HF(g) → F (on 1 Ti) + *NH–H", "notation": "A star marks an atom that is bound to the rest of the solid, a dot a dangling bond, and (g) one molecule or atom in the gas. A cation is written with every halogen that touches it, shared ones included, and without its other anions, so that isn't its valence.", "surface": "bare TiN(100). The surface had already been through *Ti + *N + HF(g) → *Ti–F + *N–H. Each earlier step gave the lowest such product that a search found, whatever its barrier.", "molecules": ["HF, hydrogen fluoride"], "series": [{"series": "A molecule parts over two of the surface's atoms (the etchant: HF; the proton's relay: none; the earlier steps: 1 × HF on one anion; the atoms to which its halves are drawn: a cation and NH)", "what_changes": "the surface and its site", "here": "bare TiN(100); Ti and NH"}, {"series": "A molecule parts over two of the surface's atoms (the etchant: HX; the proton's relay: none; the surface: bare TiN(100); the earlier steps: 1 × HX on one N; the atoms to which its halves are drawn: Ti and NH)", "what_changes": "the halogen X", "here": "F"}], "method": {"slab": "The slab was cut from the bulk crystal, with 4 atomic layers. The lowest 2 are held at the bulk's places. For this record DFT relaxed all but the 52 held atoms of the slab's 106 (Ti₅₂N₅₂HF), in a periodic cell of 10.77 by 10.77 Å at 90° (1.16 nm²) that is 22.5 Å high.", "dft": "Plane-wave PAW DFT, with a cutoff of 570 eV (around which the plane waves fade out), a 3×3 mesh of k-points centred on Γ, Gaussian smearing of 0.2 eV and a dipole correction. Each gas is one molecule in a box, at the same cutoff. Structures were converged on r²SCAN+rVV10's own forces, to 0.03 eV/Å unless a doubt says otherwise, by our optimiser, in which a learned potential only chooses the next point. Each energy is then a single point with a search for lower electronic states, magnetic ones included. The values in rev-vdW-DF2 and RPBE are such single points on r²SCAN+rVV10's structures, and not those methods' own minima or saddles. RPBE has no dispersion term, so can put a state that dispersion binds, as it does a large adsorbed molecule, far too high.", "search": "Paths were searched with the potential PET-MAD (PET-MAD-S 1.6, learned from r²SCAN without spin), with D3(BJ) added. From 5 choices of reacting atoms it relaxed 101 poses with the bonds half made, tried to climb from 7 of them to saddles, and drove the bonds from 10 other starts, and found 5 paths, repeats included. 5 of the lowest paths were then tried in DFT. The record gives one that runs downhill from the gas if there is one, and otherwise the lowest, preferring those without side reactions. Each saddle has a negative curvature in DFT, and was followed down on both sides. A lower path, or another reaction altogether, may exist. Any barrier between the gas and the path's start wasn't searched for in DFT. Beside those counts, a second search from 25 new starts, with another learned potential, offered DFT two further paths.", "zero_point_terms": "They are harmonic, from the vibrations of 13 atoms at and around the reacting bonds, with all the others held.", "warnings": "The optimiser's points go through the program's interface for dynamics, which can warn of a trajectory's energy whenever the search jumps to an unrelated structure. A real change of electronic state at a given structure shows against its single point, and is then listed as a doubt."}, "known_errors": ["This sort of step hasn't been checked against measurements. Where 17 saddles from the same search were set against experiments, mostly for small molecules on silicon and metals, r²SCAN+rVV10's energy from the gas was off by 0.38 eV on average (70% of their mean size), and too low in 16. In a related check of 14 measured bonds of H, O, Cl and I atoms to metals, r²SCAN+rVV10 overbound by a mean 12% (28% in the four with a halogen), where RPBE erred by 5%.", "In a random 44 steps with a whole barrier, a harder search from another seed moved that by a mean 0.04 eV (3%), and lowered no highest saddle by over 0.05 eV, but in two it found only a barrier 0.3 or 0.5 eV (5 or 48%) higher. Of eight with a partial or stray path, it lowered one by 1.05 eV (75% of those barriers' mean). Of 11 with no barrier, it gave a saddle in one. ", "Energies are electronic ones, extrapolated to no smearing, with no zero-point, thermal or entropy terms and no spin–orbit coupling. They hold for this slab and coverage, and the slab's size wasn't varied for this case.", "A surface that earlier steps prepared may not be in its lowest form. ", "In tests on other adsorbates, a slab of six layers bound them less strongly than this one, by a mean 0.09 eV in r²SCAN+rVV10 (1 to 11%)."], "doubts": ["Some of these results are doubtful; see the notes after them."], "reacting_bonds": {"mechanism_searched": "The molecule's F is drawn towards Ti, but may end elsewhere. Its H goes to NH.", "site_and_mechanism": "over two bonded atoms", "bonds_to_form": ["N92–H108"], "bonds_to_break": ["F107–H108"], "pairs_that_the_search_drew_together": ["Ti80–F107"], "bonds_free_to_break_or_stay": ["Ti80–N92"]}, "outcome": "One saddle was found on the path. The lowest product found is another form of F (on 1 Ti) + *NH–H.", "values": [{"quantity": "barrier", "definition": "The energy of the saddle less that of the adsorbed complex. The path itself starts 0.86 eV above the latter, and no barrier between those two was calculated.", "eV": {"r²SCAN+rVV10": 1.02, "rev-vdW-DF2": 0.98, "RPBE": 0.82}, "agreement": "The slab's 2 methods with dispersion span 0.04 eV, or 4% of r²SCAN+rVV10's value.", "zero_point_term_to_add_eV": {"r²SCAN+rVV10": -0.03}}, {"quantity": "saddle's energy from the gas", "definition": "The energy of the saddle less that of the reactants apart. It's negative where the saddle lies below the gas's level.", "eV": {"r²SCAN+rVV10": -0.21, "rev-vdW-DF2": -0.1, "RPBE": 0.19}, "agreement": "The slab's 2 methods with dispersion agree on the sign, and span 0.11 eV, or 52% of r²SCAN+rVV10's value. RPBE, without dispersion, has the opposite sign to r²SCAN+rVV10.", "zero_point_term_to_add_eV": {"r²SCAN+rVV10": 0.0}}, {"quantity": "reverse barrier", "definition": "The energy of the saddle less that of the path's end.", "eV": {"r²SCAN+rVV10": 0.39, "rev-vdW-DF2": 0.38, "RPBE": 0.48}, "agreement": "The slab's 2 methods with dispersion span 0.01 eV, or 3% of r²SCAN+rVV10's value.", "zero_point_term_to_add_eV": {"r²SCAN+rVV10": -0.12}}, {"quantity": "adsorption energy", "definition": "The energy of the adsorbed complex less that of the reactants apart. It's negative where the gas binds, before it reacts. Only places near the reacting sites were searched.", "eV": {"rev-vdW-DF2": -1.08, "RPBE": -0.64}, "zero_point_term_to_add_eV": {"r²SCAN+rVV10": 0.03}}, {"quantity": "reaction energy", "definition": "The energy of the path's end less that of the reactants apart. It's negative where the step releases energy. The product is the minimum in which this path ends, and may not be the lowest.", "eV": {"r²SCAN+rVV10": -0.59, "rev-vdW-DF2": -0.48, "RPBE": -0.3}, "agreement": "The slab's 2 methods with dispersion agree on the sign, and span 0.11 eV, or 19% of r²SCAN+rVV10's value. RPBE, without dispersion, has the same sign as r²SCAN+rVV10.", "zero_point_term_to_add_eV": {"r²SCAN+rVV10": 0.12}}, {"quantity": "reaction energy to the lowest product found", "definition": "The energy of the same bond's splitting, to the lowest product found, which another step's search on this surface had reached, and DFT relaxed again here. No path to that product was calculated. This case's series take this value. In it N92 is bonded to H108, H106, Ti84 and Ti80; F107 is bonded to Ti79; H108 is bonded to N92. The lowest product also has Ti58–N92, Ti79–N92 and Ti83–N92 parted, which its energy includes.", "eV": {"r²SCAN+rVV10": -1.55, "rev-vdW-DF2": -1.33, "RPBE": -1.27}, "agreement": "The slab's 2 methods with dispersion agree on the sign, and span 0.22 eV, or 14% of r²SCAN+rVV10's value. RPBE, without dispersion, has the same sign as r²SCAN+rVV10."}], "rate_constants": {"about": "log₁₀ of rates in s⁻¹ over one saddle at one site, by harmonic transition-state theory. Each takes its method's energies, and r²SCAN+rVV10's quantum vibrations of the atoms that the zero-point terms cover, with those under 50 cm⁻¹ raised to that. The spread is that of the methods with dispersion. It isn't the whole error, since tunnelling, other paths, anharmonic motion and the other atoms' entropy are left out. None is given where a barrier is too low for the theory, or from a molecule that the method binds by under 3kT. They haven't been checked against measurements, and aren't rates of growth or etching.", "tables": [{"of": "From the gas over the saddle. It's for a free site and an ideal gas at 1 Torr, and holds while adsorbed molecules mostly desorb again. None is given where they would mostly fill the site.", "rates": [{"celsius": 250, "log10_per_second": {"r²SCAN+rVV10": null, "rev-vdW-DF2": 3.8, "RPBE": 1.1}}, {"celsius": 600, "log10_per_second": {"r²SCAN+rVV10": 4.0, "rev-vdW-DF2": 3.4, "RPBE": 1.7}, "spread_in_decades": 0.6}]}, {"of": "From the adsorbed complex over the saddle. The molecule can desorb instead, so this doesn't rank gases by how readily they react.", "rates": [{"celsius": 25, "log10_per_second": {"r²SCAN+rVV10": -3.9, "rev-vdW-DF2": -3.1, "RPBE": -0.5}, "spread_in_decades": 0.8}, {"celsius": 250, "log10_per_second": {"r²SCAN+rVV10": 3.5, "rev-vdW-DF2": 3.9, "RPBE": 5.4}, "spread_in_decades": 0.4}, {"celsius": 600, "log10_per_second": {"r²SCAN+rVV10": 7.4, "rev-vdW-DF2": 7.7, "RPBE": 8.5}, "spread_in_decades": 0.3}]}, {"of": "Backwards from the path's end over the saddle.", "rates": [{"celsius": 25, "log10_per_second": {"r²SCAN+rVV10": 8.1, "rev-vdW-DF2": 8.2, "RPBE": 6.5}, "spread_in_decades": 0.1}, {"celsius": 250, "log10_per_second": {"r²SCAN+rVV10": 10.1, "rev-vdW-DF2": 10.2, "RPBE": 9.1}, "spread_in_decades": 0.1}, {"celsius": 600, "log10_per_second": {"r²SCAN+rVV10": 11.2, "rev-vdW-DF2": 11.2, "RPBE": 10.6}, "spread_in_decades": 0.0}]}]}, "states": {"about": "All of these are r²SCAN+rVV10's, unless a key names another method. An atom's number is its place in the cell, and a bonded neighbour is any atom within about 1.3 times the sum of the covalent radii, which at a saddle can be a mere contact. Energies count from the surface before the step, with any arriving gas far away. An imaginary wavenumber is from DFT's curvature along a direction that the optimiser's model gave, so its size is a lower limit. Stiff vibrations are the harmonic ones above 1300 cm⁻¹, of the atoms around the reacting bonds alone. Where a molecule has no bound empty level, its LUMO is a state of its box. A d band's centre is taken from 10 eV below the Fermi level to 5 eV above. The dipole is the whole cell's, and is positive where its positive end is on top.", "in_order": [{"state": "the surface before the step", "is": "a minimum", "lengths_Å": {"Ti80–N92": 2.17}, "stiff_vibrations_per_cm": [3304], "bonded_neighbours_Å": {"Ti80": "N67 1.99, N94 2.03, N93 2.12, N102 2.13, N92 2.17", "N92": "H106 1.03, Ti80 2.17, Ti79 2.22, Ti84 2.23, Ti58 2.30, Ti83 2.31"}, "bader_charges_e": {"Ti80": 1.84, "N92": -1.7}, "work_function_eV": 3.22, "d_band_centres_from_the_fermi_level_eV": {"Ti80": 0.59}, "dipole_e_Å": -0.43}, {"state": "the arriving gas", "is": "a molecule of HF", "lengths_Å": {"F107–H108": 0.92}, "stiff_vibrations_per_cm": [4095], "bonded_neighbours_Å": {"F107": "H108 0.92", "H108": "F107 0.92"}, "bader_charges_e": {"F107": -0.72, "H108": 0.72}, "homo_lumo_gap_eV": {"r²SCAN+rVV10": 9.73}}, {"state": "the adsorbed complex", "is": "a minimum off the path, the lowest that was found with the gas whole, which may lie at another site", "lengths_Å": {"F107–H108": 1.14, "F107–Ti79": 2.12, "H108–F105": 1.16}, "stiff_vibrations_per_cm": [1370, 3393], "bonded_neighbours_Å": {"Ti79": "N101 2.02, N66 2.08, N102 2.12, N104 2.14, N92 2.26, F107 2.12", "F105": "H108 1.16, Ti83 2.10", "F107": "H108 1.14, Ti79 2.12", "H108": "F107 1.14, F105 1.16"}, "bader_charges_e": {"Ti79": 1.94, "F105": -0.78, "F107": -0.78, "H108": 0.72, "sum over the atoms from the gas": -0.06}, "work_function_eV": 3.3, "dipole_e_Å": -0.48, "other_bonds_since_the_reactants": "Ti79–F107 and F105–H108 formed"}, {"state": "the path's start", "is": "a minimum", "energy_eV": -0.38, "lengths_Å": {"N92–H108": 2.87, "F107–H108": 0.93, "Ti80–F107": 2.39, "Ti80–N92": 2.17}}, {"state": "the saddle", "is": "a saddle", "energy_eV": -0.21, "lengths_Å": {"N92–H108": 1.37, "F107–H108": 1.11, "Ti80–F107": 2.13, "Ti80–N92": 2.27}, "angles_deg": {"F107–H108–N92": 161, "Ti80–N92–H108": 62}, "imaginary_wavenumber_per_cm": 557, "stiff_vibrations_per_cm": [1795, 3102], "bonded_neighbours_Å": {"Ti80": "N94 1.97, N67 2.07, N93 2.12, N102 2.14, N92 2.27, F107 2.13", "N92": "H106 1.04, Ti80 2.27, Ti79 2.29, Ti84 2.29, Ti83 2.41", "F107": "H108 1.11, Ti80 2.13", "H108": "F107 1.11"}, "bader_charges_e": {"Ti80": 1.9, "N92": -1.7, "F107": -0.75, "H108": 0.6, "sum over the atoms from the gas": -0.15}, "work_function_eV": 3.61, "dipole_e_Å": -0.68}, {"state": "the path's end", "is": "a minimum", "energy_eV": -0.59, "lengths_Å": {"N92–H108": 1.04, "F107–H108": 1.71, "Ti80–F107": 1.89, "Ti80–N92": 2.46}, "stiff_vibrations_per_cm": [1716, 3118, 3132], "bonded_neighbours_Å": {"Ti80": "F107 1.89, N94 1.94, N93 2.12, N102 2.13, N67 2.21, N92 2.46", "N92": "H106 1.04, H108 1.04, Ti84 2.39, Ti79 2.39, Ti80 2.46, Ti83 2.46", "F107": "Ti80 1.89", "H108": "N92 1.04"}, "bader_charges_e": {"Ti80": 1.98, "N92": -1.6, "F107": -0.73, "H108": 0.44, "sum over the atoms from the gas": -0.29}, "work_function_eV": 3.72, "dipole_e_Å": -0.75, "other_bonds_since_the_reactants": "Ti58–N92 parted"}]}, "structures": {"about": "Positions in Å of the reacting groups and the atoms that hold them, with the vacuum along +z. The minima and saddles are r²SCAN+rVV10's. The slab is periodic in its plane, so two bonded atoms may be printed a cell apart.", "the path's start": "Ti58 0.42 -2.08 10.23; N67 0.00 -0.01 10.25; Ti79 -1.76 -2.49 12.22; Ti80 -0.01 0.11 12.28; Ti83 0.85 -4.29 12.45; Ti84 2.58 -1.64 12.22; N92 0.40 -2.01 12.49; N93 2.08 0.42 12.38; N94 -0.42 2.09 12.40; N102 -2.08 -0.41 12.38; H106 0.46 -2.32 13.47; F107 -0.02 0.06 14.66; H108 0.12 -0.77 15.05", "the saddle": "Ti58 0.42 -2.08 10.15; N67 0.00 -0.01 10.26; Ti79 -1.75 -2.49 12.26; Ti80 -0.02 0.16 12.32; Ti83 0.86 -4.34 12.46; Ti84 2.58 -1.64 12.26; N92 0.40 -2.01 12.88; N93 2.08 0.42 12.36; N94 -0.42 2.09 12.39; N102 -2.09 -0.41 12.36; H106 0.52 -2.61 13.71; F107 0.03 -0.15 14.43; H108 0.22 -1.10 13.89", "the path's end": "Ti58 0.41 -2.07 10.11; N67 0.00 -0.01 10.29; Ti79 -1.74 -2.49 12.30; Ti80 -0.04 0.23 12.48; Ti83 0.87 -4.37 12.48; Ti84 2.57 -1.65 12.30; N92 0.41 -2.07 13.24; N93 2.07 0.41 12.36; N94 -0.43 2.12 12.34; N102 -2.08 -0.41 12.36; H106 0.55 -2.82 13.95; F107 -0.06 0.30 14.36; H108 0.27 -1.33 13.95"}, "notes_on_the_results": {"doubts": ["The path's start lies 0.86 eV above the adsorbed complex. No path up to it was converged, so a higher saddle may lie there.", "One of the potential's lowest adsorbed complexes reacted as DFT relaxed it, by this step or another, so there may be a way with no barrier.", "The program warned of the electronic state or energy of the path's start (density in vacuum)."]}, "run_times": ["search for the lowest product with the learned potential PET-MAD and D3(BJ) (106 atoms): 204 s on 16 vCPUs (AMD EPYC).", "r²SCAN+rVV10 relaxation, with the learned potential PET-MAD choosing the steps, 6 runs (104 to 108 atoms): 103 to 769 s each on 16 vCPUs (AMD EPYC, Intel Xeon, Intel Xeon 6975P-C).", "r²SCAN+rVV10 single point, with a search for lower electronic states, 9 runs (104 to 108 atoms): 478 to 1,651 s each on 16 vCPUs (AMD EPYC, AMD EPYC 9755, Intel Xeon, Intel Xeon 6975P-C).", "r²SCAN+rVV10 relaxation of a molecule in the DFT code, with the learned potential PET-MAD choosing the steps (2 atoms): 11 s on 8 vCPUs (AMD EPYC).", "r²SCAN+rVV10 single point of a molecule in the DFT code, with a search for lower electronic states (2 atoms): 17 s on 8 vCPUs (AMD EPYC).", "relaxations with the learned potential PET-MAD and D3(BJ) (106 atoms): 135 s on 8 vCPUs (AMD EPYC).", "search for the step's paths with the learned potential PET-MAD and D3(BJ) (108 atoms): 1,511 s on 16 vCPUs (AMD EPYC).", "starts for a second search with the learned potential PET-MAD and D3(BJ) (108 atoms): 239 s on 8 vCPUs (AMD EPYC).", "searches for saddles and their ends with a learned potential, and not DFT (108 atoms): 62 s on one shared H100.", "single points on a second search's paths with the learned potential PET-MAD and D3(BJ) (108 atoms): 93 s on 4 vCPUs (AMD EPYC).", "r²SCAN+rVV10 search for saddles and their ends in the DFT code, with the learned potential PET-MAD choosing the steps (108 atoms): 4,061 s on 16 vCPUs (Intel Xeon).", "rev-vdW-DF2 single point, with a search for lower electronic states, 2 runs (106 to 108 atoms): 408 to 770 s each on 16 vCPUs (AMD EPYC, AMD EPYC 9755).", "RPBE single point, with a search for lower electronic states, 2 runs (106 to 108 atoms): 578 to 648 s each on 16 vCPUs (AMD EPYC 9755, Intel Xeon).", "rev-vdW-DF2 single point of a molecule in the DFT code, with a search for lower electronic states (2 atoms): 9 s on 8 vCPUs (AMD EPYC).", "RPBE single point of a molecule in the DFT code, with a search for lower electronic states (2 atoms): 6 s on 8 vCPUs (AMD EPYC).", "rev-vdW-DF2 single points on 3 structures in the DFT code, with a search for lower electronic states (108 atoms): 2,122 s on 16 vCPUs (Intel Xeon).", "RPBE single points on 3 structures in the DFT code, with a search for lower electronic states (108 atoms): 1,944 s on 16 vCPUs (Intel Xeon).", "r²SCAN+rVV10 force constants by finite differences in the DFT code, 4 runs (106 to 108 atoms): 3,194 to 6,803 s each on 16 vCPUs (AMD EPYC, Intel Xeon).", "r²SCAN+rVV10 force constants by finite differences in the DFT code (2 atoms): 25 s on 8 vCPUs (AMD EPYC)."]}